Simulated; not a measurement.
{"formula": "Sr2Au4AlGe3", "space_group": "P-4m2", "property": "Mössbauer parameters", "of": {"nucleus": "197Au"}, "method": {"name": "r²SCAN", "program": "dft", "known_error": "Those of linear gold(I) were 11 to 38% too small, and those of square-planar gold(III) up to 1.9 mm/s off, most of all where the measured one is near zero."}, "notes": ["Spin–orbit coupling is left out, which can move the gradients at and beside Au. In our tests it moved some heavy elements' by next to nothing, and Bi's in Bi₂Se₃ by over half.", "Where the asymmetry is near 1, the signs and Vzz's axis say little.", "The line was fitted to shifts from −1.47 to +2.45 mm/s, so one outside that range may be further off."], "caution": "Some of these results are doubtful; see the notes after them.", "values": {"sites": {"Au1": {"isomer_shift_mm_per_s": null, "quadrupole_splitting_mm_per_s": -0.4, "Vzz_1e21_V_per_m2": -3.8, "asymmetry": 0, "Vzz_axis": "along c"}, "Au2": {"isomer_shift_mm_per_s": null, "quadrupole_splitting_mm_per_s": -0.39, "Vzz_1e21_V_per_m2": -3.67, "asymmetry": 0, "Vzz_axis": "along c"}, "Au3": {"isomer_shift_mm_per_s": null, "quadrupole_splitting_mm_per_s": 0.3, "Vzz_1e21_V_per_m2": 2.5, "asymmetry": 0.92, "Vzz_axis": "at right angles to c"}}}, "structure": {"cell": {"a": 4.447, "c": 10.769}, "sites": [["Sr", "2g", 0, 0.5, 0.2429], ["Au", "1a", 0, 0, 0], ["Au", "1b", 0.5, 0.5, 0], ["Au", "2g", 0, 0.5, 0.6286], ["Al", "1c", 0.5, 0.5, 0.5], ["Ge", "1d", 0, 0, 0.5], ["Ge", "2g", 0, 0.5, 0.8674]], "relaxed_in": "r²SCAN", "starting_structure": "a calculated one from the Alexandria database"}, "ground_state": {"method": "r²SCAN", "program": "dft", "energy_above_hull_meV_per_atom": 16, "magnetic_order": "none"}, "notes_on_the_results": {"notes": ["The parameters are for atoms at rest. Velocities are for the γ ray of 77.3 keV. The splitting has the sign of eQVzz, for the ground level's tabulated quadrupole moment Q of +547 mb (Stone, IAEA, INDC(NDS)-0833, 2021). A site's number counts its element's sites in the structure's order.", "At Au1 the isomer shift comes out as +2.37 mm/s.", "At Au1, a coarser mesh of k-points changes the quadrupole splitting by 0.03 mm/s.", "At Au2 the isomer shift comes out as +2.34 mm/s.", "At Au2, a coarser mesh of k-points changes the quadrupole splitting by 0.04 mm/s.", "At Au3 the isomer shift comes out as +4.45 mm/s.", "At Au3, a coarser mesh of k-points changes the quadrupole splitting by 0.01 mm/s.", "By Löwdin's projections in the DFT code, Au1's d orbitals hold 9.61 electrons, and dxy + dx²−y² − (dxz + dyz)/2 − dz² is +0.03, with z along the axis of Vzz; Au2's d orbitals hold 9.61 electrons, and dxy + dx²−y² − (dxz + dyz)/2 − dz² is +0.02, with z along the axis of Vzz; Au3's d orbitals hold 9.54 electrons, and dxy + dx²−y² − (dxz + dyz)/2 − dz² is +0.01, with z along the axis of Vzz. These counts move charge from anions to cations, so they compare only between sites with like neighbours, and to about 0.03 electron. A positive imbalance makes Vzz more positive, but uneven p orbitals, which aren't counted, often outweigh it.", "The isomer shift is against a source in Pt, from the density at the nucleus by a straight line that is fitted to the measured shifts of 12 sites. It misses those by nearly a fifth of their range, so the shift isn't given as a value."]}, "run_times": {"this_property": ["r²SCAN single point with electric field gradients (10 atoms, 1,960 k-points): 2.7 min on 4 vCPUs (Intel Xeon).", "r²SCAN single point with electric field gradients on a coarser k-mesh as a check (10 atoms, 864 k-points): 2.0 min on 4 vCPUs (Intel Xeon).", "r²SCAN single point (10 atoms, 384 k-points): 37 s on 4 vCPUs (AMD EPYC).", "Together these used 22 vCPU-minutes."]}}